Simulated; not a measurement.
{"formula": "YFe9Al2", "space_group": "P4/mbm", "property": "electric field gradients and quadrupole couplings", "method": {"name": "r²SCAN", "program": "dft", "known_error": "In our tests on 74 crystals, none a known magnet or with a U, 83 quadrupole couplings lay typically 10% from the measured ones, but small ones can be far off, and in four salts with nearly degenerate d orbitals Fe's Mössbauer splittings were mostly 1.6 to 3 times too large."}, "notes": ["The gradients are for atoms at rest. Vzz is the tensor's principal value of largest size. A coupling is the size of eQVzz/h, for the isotope's tabulated quadrupole moment Q (Stone, IAEA, INDC(NDS)-0833, 2021). A site's number counts its element's sites in the structure's order.", "At Y, Fe1, Fe2 and Fe3, a coarser mesh of k-points may change the gradient by up to a quarter, or by 0.04 × 10²¹ V/m² where it is small.", "The gradients are those of the magnetic state, whose order, uneven filling of the orbitals or slight distortion can give a site a gradient or an asymmetry that the structure's symmetry forbids. Where it makes a site's atoms differ, the largest is given. An NQR line leaves out the hyperfine field of that order, which would split it.", "The remaining notes are on the crystal's structure and ground state.", "r²SCAN puts the magnetic metals Cr, Fe and Co too low in energy beside many of their compounds, so one that has been made can seem unstable, most of all where that element is among its competing phases.", "r²SCAN can give a metal moments that are too large, or that the real one lacks, and can choose the wrong order."], "caution": "Some of these results are doubtful; see the notes after them.", "structure": {"cell": {"a": 8.276, "c": 4.869}, "sites": [["Y", "2a", 0, 0, 0], ["Fe", "2c", 0, 0.5, 0.5], ["Fe", "8j", 0.0673, 0.2115, 0.5], ["Fe", "8k", 0.1769, 0.6769, 0.2475], ["Al", "4g", 0.3799, 0.8799, 0]], "relaxed_in": "r²SCAN", "starting_structure": "a calculated one from the Alexandria database"}, "values": {"sites": {"Y": {"Vzz_1e21_V_per_m2": -3.25, "asymmetry": 0.0}, "Fe1": {"Vzz_1e21_V_per_m2": 5.97, "asymmetry": 0.84}, "Fe2": {"Vzz_1e21_V_per_m2": -6.52, "asymmetry": 0.12}, "Fe3": {"Vzz_1e21_V_per_m2": -1.78, "asymmetry": 0.79}, "Al": {"Vzz_1e21_V_per_m2": 0.51, "asymmetry": 0.89, "Vzz_axis": "along c", "isotope": "27Al", "quadrupole_coupling_size_MHz": 1.82, "highest_NQR_line_MHz": 0.49}}}, "ground_state": {"method": "r²SCAN", "program": "dft", "energy_above_hull_meV_per_atom": 78, "magnetic_order": "antiferromagnetic"}, "notes_on_the_results": {"notes": ["By Löwdin's projections, Al's p orbital along the axis of Vzz holds 0.93 electrons, and the two across it 0.95 each on average. These counts move charge from anions to cations, so they compare only between sites with like neighbours, and to about 0.03 electron. In our tests an imbalance of under 0.2 electron followed the gradient poorly.", "Where the asymmetry is near 1, Vzz's sign and axis say little."]}, "run_times": {"this_property": ["r²SCAN single point with electric field gradients, 2 runs (48 atoms, spin-polarised): 89 s (5×5×5 k-mesh) and 2.9 min (150 k-points) on 16 vCPUs (Intel Xeon).", "r²SCAN single point (48 atoms, 150 k-points, spin-polarised): 4.0 min on 16 vCPUs (Intel Xeon).", "Together these used 2.2 vCPU-hours."]}}